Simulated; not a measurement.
{"formula": "MnSO4", "space_group": "Cmcm", "property": "relaxed structure and ground state", "method": {"name": "vdW-DF2", "program": "VASP 6.6.1", "in_general": "The crystal is relaxed with density functional theory in VASP, a plane-wave PAW code, using vdW-DF2, a nonlocal van der Waals functional, with spin. DFT starts from a learned potential's guess (PET-MAD or PET-OMat) where that lies near the starting structure, and from the starting structure too where the guess goes far. A few collinear magnetic orders are tried wherever a moment survives, and the relaxation keeps the starting symmetry unless such an order lowers it. All this is at 0 K, for perfectly ordered crystals, without zero-point energy, spin–orbit coupling or a Hubbard U. VASP gives the energies, forces and stresses, and our own optimiser moves the atoms and the cell, with the stress corrected for the finite cutoff.", "caveats": ["This functional's exchange is a GGA's, which makes a magnetic insulator's gap far too narrow, or closes it. In our test rev-vdW-DF2 gave NiCl₂ 1.0 eV, where HSE06 gave 4.2."]}, "notes": ["This functional's exchange is a GGA's, which makes a magnetic insulator's gap far too narrow, or closes it. In our test rev-vdW-DF2 gave NiCl₂ 1.0 eV, where HSE06 gave 4.2."], "values": {"volume_Å3_per_atom": 12.82, "density_g_per_cm3": 3.26, "formation_energy_eV_per_atom": -1.477, "band_gap_eV": 2.19, "least_direct_gap_eV": 2.26, "magnetic_order": "antiferromagnetic", "net_spin_moment_μB_per_formula_unit": 0.0, "largest_atomic_spin_moment_μB": 4.15}, "structure": {"cell": {"a": 5.399, "b": 8.223, "c": 6.932}, "sites": [["Mn", "4a", 0, 0, 0], ["S", "4c", 0, 0.3512, 0.25], ["O", "8f", 0, 0.2519, 0.0704], ["O", "8g", 0.2301, 0.4601, 0.25]], "relaxed_in": "vdW-DF2", "starting_structure": "a measured one from the Crystallography Open Database", "before_relaxation": {"space_group": "Cmcm", "cell": {"a": 5.267, "b": 8.046, "c": 6.848}, "sites": [["Mn", "4a", 0, 0, 0], ["S", "4c", 0, 0.35, 0.25], ["O", "8f", 0, 0.25, 0.058], ["O", "8g", 0.25, 0.469, 0.25]]}}, "measured": ["Measured at an unlisted temperature: a = 5.267 Å, b = 8.046 Å and c = 6.848 Å (Neues Jahrbuch für Mineralogie. Monatshefte, page 210, 1958; COD 1538523). The relaxed volume is 6.0% larger. In the measured cell, the relaxed fractional coordinates put every atom within 0.13 Å of its measured place. One S atom's 4 nearest O in the measured crystal lie at a mean of 1.58 Å, and in the relaxed one the same atoms lie at a mean of 1.51 Å. Either the calculation or the measurement may be at fault, since published coordinates are often much less sure than the cell."], "notes_on_the_results": {"notes": ["Relaxed MnSO₄: space group Cmcm, 12 atoms in the primitive cell, 12.82 Å³ per atom, 3.26 g/cm³", "Neighbours: Mn has 6 O (2 at 2.13 and 4 at 2.29 Å) [MnO₆ octahedron, angles 79 to 101°]. S has 4 O (2 at 1.49 and 2 at 1.53 Å). O1 has 1 S at 1.49 Å and 1 Mn at 2.13 Å (S–O–Mn 137°). O2 has 1 S at 1.53 Å and 2 Mn at 2.29 Å. The shortest Mn–Mn distance is 3.47 Å.", "Formation energy: −1.477 eV per atom, from antiferromagnetic γ-Mn (space group I4/mmm, not its usual form), orthorhombic S₈ (space group Fddd) and O₂ molecules.", "Magnetism: antiferromagnetic, with no net moment. Spins are opposed in all of the Mn–Mn pairs at 3.47 Å and in none at 4.92 Å. The spins form alternating (001) layers, 3.5 Å apart. The moments within atomic spheres, whose radii are about 0.4 of each atom's shortest bond and so grow with it, are Mn ±4.15 μB.", "This is the lowest state found from nine collinear starts. On the structure relaxed from parallel spins, rougher runs with fewer k-points give the states these energies in meV per Mn, by the share of Mn–Mn pairs that are opposed: this order (all at 3.48 Å and none at 4.92 Å), −21; all at 3.48 Å and half at 4.92 Å, −19.5; half at 3.48 Å and half at 4.92 Å, −14.8; none at 3.48 Å and all at 4.92 Å, −12.4; parallel, 0. With each relaxed and with the full k-points, this state lies 21 meV per Mn below parallel spins. In the rougher runs, another order has nearly this one's energy, and a gap in vdW-DF2 that is about 0.4 eV narrower. The list leaves out further states, from −11.8 up.", "Band gap (vdW-DF2): 2.19 eV, indirect, from the zone-boundary point k = (0.5, 0.5, 0.5) to the zone-boundary point k = (0, 1, 0.5). The least direct gap is 2.26 eV, at the zone-boundary point k = (0, 1, 0.5). Here k is in the reciprocal axes of the conventional cell."]}, "run_times": {"this_calculation": ["VASP, vdW-DF2 single point, 5 runs (12 atoms, spin-polarised): from 52 s (32 k-points, light settings) to 2.3 min (144 k-points) on 16 vCPUs (AMD EPYC), summing to 7.7 min.", "VASP, vdW-DF2 single point, 7 runs (24 atoms, 16 k-points, spin-polarised, light settings): 50 s to 1.8 min each on 32 vCPUs (AMD EPYC), summing to 10 min.", "The learned potential PET-OMat, finite-difference Hessian to precondition DFT's relaxation, 2 runs (12 atoms): 10 to 11 s each on 4 vCPUs (AMD EPYC).", "VASP, vdW-DF2 relaxation, 2 runs (12 atoms, spin-polarised): 4.3 min (32 k-points, 4 steps) and 6.2 min (144 k-points, 3 steps) on 16 vCPUs (AMD EPYC).", "VASP, vdW-DF2 single point with band energies (12 atoms, 144 k-points, bands at 180 k-points, spin-polarised): 7.1 min on 16 vCPUs (AMD EPYC).", "Together these used 12 vCPU-hours."]}}